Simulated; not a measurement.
{"formula": "Bi2OSe2", "space_group": "Cmc2_1", "property": "second-order optical susceptibility", "method": {"name": "r²SCAN perturbation theory to third order, for the electrons at low frequency with the ions held, on the structure from r²SCAN+rVV10", "program": "The DFT code, with our own scripts for the figures over directions", "known_error": "In our tests on CdTe, ZnGeP₂, GaAs and ZnO, whose gaps in r²SCAN are under 1.5 eV, the largest entries were 1.2, 1.2, 1.35 and 3.2 times those measured with infrared light (ZnO's by Zu et al., arXiv:2304.14532), and a smaller entry was far rougher."}, "notes": ["The response has local fields but no excitons, and keeps r²SCAN's own gap, which is about 1.4 eV on its k-mesh, though a mesh can miss the band edges.", "d is half of χ⁽²⁾, in Voigt's notation with x, y and z along a, b and c. Symmetry, and Kleinman's at low frequency, gives the entries that aren't listed, and all change sign in the inverted crystal.", "A powder's d is Kurtz and Perry's root mean square over orientations, which ignores phase matching. The largest d is a size, without its sign.", "If spin–orbit coupling, which this response leaves out, makes the real gap narrower than r²SCAN's is without it, the electrons' response is probably larger.", "Where a cation has a lone pair, as Pb, Bi and Sn can, r²SCAN can greatly overstate the polar distortion, as it did in PbTiO₃ and Sn₂P₂S₆.", "The tests that give the known error had no compound of Bi.", "The remaining notes are on the crystal's structure and ground state.", "Without spin–orbit coupling, the gap in r²SCAN+rVV10 of a compound of Pb, Bi or Po can be far wider than the real one, as it is in PbTe and Bi₂Te₃.", "With spin–orbit coupling a gap in r²SCAN+rVV10 is usually too narrow, so it needn't be nearer the real one than the gap without."], "caution": "The crystal's structure or ground state is in some doubt; see the notes after the results.", "structure": {"cell": {"a": 3.993, "b": 15.716, "c": 7.801}, "sites": [["Bi", "4a", 0, 0.0568, 0], ["Bi", "4a", 0, 0.3316, 0.1551], ["O", "4a", 0, 0.1012, 0.7345], ["Se", "4a", 0, 0.2946, 0.5158], ["Se", "4a", 0, 0.4493, 0.8673]], "relaxed_in": "r²SCAN+rVV10", "starting_structure": "a calculated one from the Alexandria database"}, "values": {"powder_d_pm_per_V": 50.5, "largest_d_with_pump_and_harmonic_polarised_alike_pm_per_V": 120, "light_polarised_for_that_d": "along c", "d_pm_per_V": {"d33": 120, "d31": -34.3, "d32": -21.7}, "refractive_indices_for_light_polarised": {"along a": 3.736, "along b": 3.479, "along c": 3.261}, "miller_ratio_pm_per_V": 0.036}, "ground_state": {"method": "r²SCAN+rVV10", "program": "dft", "energy_above_hull_meV_per_atom": 70, "magnetic_order": "none"}, "notes_on_the_results": {"notes": ["Miller's ratio is the powder's d over the cube of the mean linear susceptibility. The run bounds its own numerical error at 0.16 pm/V in an entry of d.", "The remaining notes are on the crystal's structure and ground state.", "Another structure of this formula, one from the Materials Project in space group P4/nmm, lies 37 meV per atom below the crystal."]}, "run_times": {"this_property": ["r²SCAN DFPT Raman tensors and χ⁽²⁾ with their ground state (10 atoms, 108 k-points, 1,008-point k-mesh for the density and further k-points of its own for the field's response): 4.9 min on 16 vCPUs (AMD EPYC)."]}}